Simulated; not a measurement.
{"formula": "Na4Pm3PuS8", "space_group": "R-3m", "property": "effective masses", "method": {"name": "r²SCAN without spin–orbit coupling or phonons, as the bare bands' conductivity masses, averaged over each edge's carriers at 300 K", "program": "Our DFT code and BoltzTraP2 26.3.1"}, "notes": ["A carrier's mass is the harmonic mean over directions.", "The distance to the next band is the least at one k-point, among the states within 0.1 eV of the edge.", "The masses are averaged over magnetic domains.", "A density-of-states mass is that of one band with both spins which would hold as many carriers.", "Real 4f levels, which are left out, can lie within the gap, and then take the place of a band edge.", "The moments are held in their order, which a real crystal may have lost at 300 K. Another order, even of nearly the same energy, can halve or double a heavy mass.", "Values are capped at 50 mₑ. A heavier mass is only rough, and the interpolation's noise can make it far too light.", "The calculated cell is nearly 4 copies of a smaller one. That folds the bands, so the next band can be the same one, brought from another wavevector.", "In reality an actinide's 5f bands are much changed by spin–orbit coupling and by correlation, which are left out, so the figures for any edge that is made of them are only a rough guide.", "The remaining notes are on the crystal's structure and ground state.", "Pm is calculated as trivalent, with its 4f electrons held in the core, so their moment and levels are left out. Its PAW file is pslibrary's, regenerated with an added f projector that was set by agreement with VASP.", "A partly filled 5f shell has several states in r²SCAN, and a calculation can end in one that is up to 0.1 eV per atom above the lowest, with another gap and another ranking of the magnetic orders.", "r²SCAN puts the filled 5f levels of plutonium too high and the empty ones too low, so the real gap may be much wider than r²SCAN's.", "With spin–orbit coupling a gap in r²SCAN is usually too narrow, so it needn't be nearer the real one than the gap without.", "The ground state's values with spin–orbit coupling are our DFT code's without it, plus the changes that VASP finds in r²SCAN, since our DFT code can't add it with our PAW files that hold 4f electrons in the core.", "r²SCAN can choose the wrong magnetic order, or give one to a crystal that really has none."], "caution": "Some of these results are doubtful; see the notes after them.", "structure": {"cell": {"a": 8.184, "c": 19.879}, "sites": [["Na", "3a", 0, 0, 0], ["Na", "9e", 0.5, 0, 0], ["Pm", "9d", 0.5, 0, 0.5], ["Pu", "3b", 0, 0, 0.5], ["S", "6c", 0, 0, 0.2449], ["S", "18h", 0.1661, 0.8339, 0.5776]], "relaxed_in": "r²SCAN", "starting_structure": "a calculated one from the Alexandria database"}, "values": {"electron_mass_mₑ": 8.1, "electron_masses_by_direction_mₑ": {"in the ab plane": 5.5, "along c": "over 50"}, "electron_density_of_states_mass_mₑ": 9.0, "effective_density_of_conduction_states_at_300_K_per_cm3": 6.8e+20, "distance_to_the_next_conduction_band_of_its_spin_eV": 0.03, "distance_to_the_conduction_bottom_of_the_other_spin_eV": 0.42, "hole_mass_mₑ": "over 50", "hole_masses_by_direction_mₑ": {"in the ab plane": "over 50", "along c": "over 50"}, "hole_density_of_states_mass_mₑ": 12, "effective_density_of_valence_states_at_300_K_per_cm3": 1.1e+21, "distance_to_the_next_valence_band_of_its_spin_eV": 0.06, "distance_to_the_valence_top_of_the_other_spin_eV": 1.42}, "ground_state": {"method": "r²SCAN", "program": "our DFT code", "energy_above_hull_meV_per_atom": 0, "magnetic_order_without_4f_moments": "ferromagnetic", "kind_of_order_is_decided_in_this_method": false}, "notes_on_the_results": {"notes": ["Electrons: 5.51 mₑ in the ab plane and 140 along c, with a harmonic mean of 8.11. Their density-of-states mass, that of one band with both spins which would hold as many carriers as all their valleys do, is 8.98 mₑ. At the edge's own wavevector, the next band of its spin lies 0.21 eV higher. Among the states within 0.1 eV of the edge, that vertical distance falls to about 0.03 eV. The other spin's edge lies about 0.42 eV higher.", "Holes: 120 mₑ in the ab plane and 770 along c, with a harmonic mean of 170. Their density-of-states mass, that of one band with both spins which would hold as many carriers as all their valleys do, is 12.5 mₑ. At the edge's own wavevector, the next band of its spin lies 0.06 eV lower. Among the states within 0.1 eV of the edge, that vertical distance is no smaller. The other spin's edge lies about 1.42 eV lower.", "The gap of these bands, 0.94 eV, is well under HSE06's, 2.33, so their edges may be other states than the real ones, or have other shapes.", "The remaining notes are on the crystal's structure and ground state.", "The ground state's moments on plutonium are the spins alone, without the orbital moments that spin–orbit coupling brings. The real moments on plutonium, and their order, may be quite different, or they may vanish.", "The magnetic order is undecided, since the lowest states are too close to rank with confidence. The spins lie 8.1 Å or more apart and hardly couple, so they would be paramagnetic at all but the lowest temperatures.", "The ground state's band edges weren't searched for again with spin–orbit coupling, so its gap with that may be too wide."], "on_the_method": {"known_error": "We have no test on magnets or on bands as narrow as its electrons' and holes', whose masses depend strongly on the functional, and whose real carriers often hop as small polarons."}}, "run_times": {"this_property": ["Our DFT code, r²SCAN single point with band energies, 6 runs (16 atoms, 120 k-points, spin-polarised): from 59 s (bands at 1 k-point) to 3.0 min (bands at 320 k-points) on 16 vCPUs (Intel Xeon), summing to 13 min.", "BoltzTraP2, band interpolation and Boltzmann transport (16 atoms, 12 bands, 402 irreducible k-points): 5 s on 4 vCPUs (AMD EPYC).", "Together these used 3.3 vCPU-hours."]}}